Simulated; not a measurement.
{"formula": "MgZr3Mn2", "space_group": "P4/mmm", "property": "orbital make-up of the electronic states", "method": {"name": "r²SCAN, with Löwdin's projections of the states", "program": "our DFT code", "known_error": "In our tests on 61 crystals, our DFT code and VASP agreed within 0.05 eV on a centre and 1 point on a share nine times in ten, but another choice of orbitals often changes a share by 10 to 60% of itself, and typically moves a centre by 0.1 eV, or by 0.3 for an early metal's d and 0.7 for a metal's p."}, "notes": ["Our DFT code projects the states on free atoms' orbitals, made orthogonal by Löwdin's method, and our own script averages over energy, so counts and shares are approximate.", "A shell's centre is the mean energy of the middle 80% of its filled states, over all its element's atoms, and its marks are the means around their 10% and 90% points. Its count includes its share of the bonds, so a formally empty shell has one too.", "Energies are from the Fermi level, and states are counted down to −12 eV, or −17 for Zr 4d. A shell may have gaps between its marks, so its centre is a mean and needn't be a level. Weight in a distant band can pull a mark far out, and the centre too.", "Densities of states are of both spins, and are converged to about 5%, except beside narrow peaks and in dips. Those at the Fermi level are averaged over about 0.1 eV, so beside a steep edge they take in its tail.", "The rest of the states lies in shells that aren't named, such as most elements' outer s, or in no orbital, as between the atoms. Most metals' empty p shells aren't projected on, so their neighbours' counts and shares take in part of that weight.", "The remaining notes are on the crystal's structure and ground state.", "r²SCAN can give a metal moments that are too large, or that the real one lacks, and can choose the wrong order.", "r²SCAN's large moments on Mn made several metals' volumes over 5% too large in our tests."], "caution": "The crystal's structure or ground state is in some doubt; see the notes after the results.", "values": {"filled_shells": {"Zr 4d": {"electrons_per_atom": 3.4, "centre_eV": -1.62, "lower_mark_eV": -3.5, "upper_mark_eV": -0.3}, "Mn 3d": {"electrons_per_atom": 5.5, "centre_eV": -2.93, "lower_mark_eV": -3.8, "upper_mark_eV": -1.2}}, "states_at_the_fermi_level_per_eV_per_atom": 0.72, "mean_states_per_eV_per_atom_in_ranges_from_the_fermi_level": {"−1.5 to 0 eV": 0.93, "−0.3 to 0 eV": 0.8, "0 to 0.3 eV": 0.73, "0 to 1.5 eV": 1.07}, "shares_at_the_fermi_level_percent": {"Zr 4d": 61, "Mn 3d": 17, "the rest": 22}, "states_at_the_fermi_level_per_eV_per_atom_of_its_element": {"Zr 4d": 0.88, "Mn 3d": 0.36}}, "structure": {"cell": {"a": 3.069, "c": 12.984}, "sites": [["Mg", "1a", 0, 0, 0], ["Zr", "1d", 0.5, 0.5, 0.5], ["Zr", "2h", 0.5, 0.5, 0.1947], ["Mn", "2g", 0, 0, 0.3437]], "relaxed_in": "r²SCAN", "starting_structure": "a calculated one from the Alexandria database"}, "ground_state": {"method": "r²SCAN", "program": "our DFT code", "energy_above_hull_meV_per_atom": 86, "magnetic_order": "ferrimagnetic", "kind_of_order_is_decided_in_this_method": false}, "notes_on_the_results": {"notes": ["Within 1.5 eV of the Fermi level the density of states, per eV and atom and averaged over about 0.1 eV, is highest (1.50) at +1.20 eV. Within 1.5 eV of the Fermi level it is lowest (0.72) at +0.25 eV.", "The remaining notes are on the crystal's structure and ground state.", "The crystal's relaxation moved far from the starting structure.", "The magnetic order is undecided, since the lowest states are too close to rank with confidence."]}, "run_times": {"this_property": ["Our DFT code, r²SCAN single point with density of states (6 atoms, 432 k-points, 2,205-point k-mesh for the density of states, spin-polarised): 20 s on 16 vCPUs (AMD EPYC)."]}}